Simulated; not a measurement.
{"formula": "EuBr2", "space_group": "P-3m1", "property": "relaxed structure and formation energy", "method": {"name": "r²SCAN+rVV10", "program": "dft", "known_error": "On layered crystals in our tests, it missed measured formation enthalpies by 0.08 eV per atom and volumes by 1.9% on average. Its competing phases and elements may have used any of our builds. Put on one zero, their energies agreed within 0.13 meV per atom in nine of ten, but about one magnetic run in fifty ended in another state."}, "notes": ["A learned potential took the relaxation's first steps, and DFT finished it. No distortion of lower symmetry was looked for, except any that an order of spins or orbitals brings, so the crystal may be unstable against one.", "The hull is built from a list of measured and predicted phases of these elements, in the same method. Most of those were relaxed by a learned potential and then loosely by DFT, which in a few left the potential's cell as it was.", "r²SCAN can make the volume of a compound of divalent Eu 5% too small.", "Going by its formulas, the lowest mixture of competing phases holds more trivalent Eu than the crystal does. r²SCAN binds that ion too weakly, and so puts the crystal too low against that mixture, by up to about 40 meV per atom.", "r²SCAN+rVV10 can choose the wrong magnetic order, or give one to a crystal that really has none."], "caution": "Some of these results are doubtful; see the notes after them.", "values": {"formation_energy_eV_per_atom": -2.265, "energy_above_hull_meV_per_atom": 64, "cohesive_energy_eV_per_atom": 4.05, "band_gap_eV": 1.06, "gap_is_direct": false, "least_direct_gap_eV": 1.11, "density_g_per_cm3": 4.89, "volume_Å3_per_atom": 35.33, "magnetic_order": "ferromagnetic", "kind_of_order_is_decided_in_this_method": false, "net_moment_μB_per_formula_unit": 7.0, "dimensions_of_bonding": 2, "is_polar": false, "nearest_neighbours_Å": {"Eu–Br": 3.02}, "neighbours": {"Eu": "6 Br at 3.02 Å [EuBr₆ octahedron, angles 85 to 95°]", "Br": "3 Eu at 3.02 Å"}, "lowest_mixture_of_other_formulas": [{"formula": "Eu2Br5", "space_group": "P2_1/m", "share_of_atoms": 0.518, "formation_energy_eV_per_atom": -2.128, "structure_is_by_analogy": true}, {"formula": "Eu5Br8", "space_group": "C2/m", "share_of_atoms": 0.481, "formation_energy_eV_per_atom": -2.038, "structure_is_by_analogy": true}], "energy_above_that_mixture_meV_per_atom": -180}, "measured": ["Measured on EuBr2 (P4/n): density 5.44 g/cm³.", "Measured on EuBr2 (tetragonal, P4/n): formation enthalpy -2.57 eV/atom.", "Measured on EuBr2 (tetragonal, P4/n): formation enthalpy -745 kJ/mol."], "structure": {"cell": {"a": 4.444, "c": 6.197}, "sites": [["Eu", "1a", 0, 0, 0], ["Br", "2d", "1/3", "2/3", 0.2563]], "relaxed_in": "r²SCAN+rVV10", "before_relaxation": {"source": "a calculated one from the Open Quantum Materials Database", "space_group": "P-3m1", "cell": {"a": 4.407, "c": 6.496}, "sites": [["Eu", "1a", 0, 0, 0], ["Br", "2d", "1/3", "2/3", 0.2406]]}}, "notes_on_the_results": {"notes": ["Through its 6 Br, Eu shares edges with 6 Eu.", "The strongest bonds, judged by their lengths, form layers, and the shortest contact between those is Br–Br at 3.96 Å.", "The formation energy is relative to distorted bcc Eu (antiferromagnetic in r²SCAN+rVV10) and solid Br₂.", "The crystal lies 64 meV per atom above another structure of this formula, one from the Materials Project in space group P4/n. That structure has a formation energy of −2.329 eV per atom and 30.5 Å³ per atom, and is listed with 30 atoms in its primitive cell. On its own mesh of k-points, that structure's gap is 1.3 eV in r²SCAN+rVV10 (a full calculation may find another magnetic order, and a gap that differs by about 1 eV). The Materials Project or the COD lists a sample in that space group.", "The magnetic order is undecided, since the lowest states are too close to rank with confidence.", "The gap depends on the order: in r²SCAN+rVV10 and on the same k-points, another state, with opposed spins and no net moment, has a gap that is 0.14 eV wider.", "The band gap is indirect, from Γ to M. Both edges of the gap belong to the majority spin. The least direct gap within one spin lies at M. r²SCAN puts europium's filled 4f states too high, so the real gap may be much wider than r²SCAN's."]}, "run_times": {"relaxation_and_ground_state": ["The learned potential PET-OMat, first guess at the structure, which DFT may not use (3 atoms): 7 s on 4 vCPUs (AMD EPYC).", "r²SCAN+rVV10 single point, 7 runs (spin-polarised): from 6 s (3 atoms, 100 k-points, light settings) to 10 s (6 atoms, 72 k-points, light settings) on 4 vCPUs (Intel Xeon), summing to 54 s.", "r²SCAN+rVV10 single point (12 atoms, 48 k-points, spin-polarised, light settings): 9 s on 16 vCPUs (Intel Xeon).", "r²SCAN+rVV10 relaxation, 2 runs (3 atoms, 100 k-points, spin-polarised): 5 s (2 steps) and 18 s (7 steps) on 4 vCPUs (Intel Xeon).", "r²SCAN+rVV10 relaxation, 4 runs (spin-polarised): from 6 s (6 atoms, 288 k-points, 4 steps) to 17 s (12 atoms, 144 k-points, 3 steps) on 16 vCPUs (Intel Xeon), summing to 39 s.", "r²SCAN+rVV10 single point with band energies, 2 runs (3 atoms, 576 k-points, spin-polarised): 11 s (bands at 11 k-points) and 15 s (bands at 103 k-points) on 4 vCPUs (Intel Xeon).", "Together these used 20 vCPU-minutes."]}}